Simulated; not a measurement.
{"formula": "MgCl2·2H2O", "space_group": "C2/m", "property": "orbital make-up of the electronic states", "method": {"name": "r²SCAN+rVV10, with Löwdin's projections of the states", "program": "our DFT code", "known_error": "In our tests on 61 crystals, our DFT code and VASP agreed within 0.05 eV on a centre and 1 point on a share nine times in ten, but another choice of orbitals often changes a share by 10 to 60% of itself, and typically moves a centre by 0.1 eV, or by 0.3 for an early metal's d and 0.7 for a metal's p."}, "notes": ["Our DFT code projects the states on free atoms' orbitals, made orthogonal by Löwdin's method, and our own script averages over energy, so counts and shares are approximate.", "A shell's centre is the mean energy of the middle 80% of its filled states, over all its element's atoms, and its marks are the means around their 10% and 90% points. Its count includes its share of the bonds, so a formally empty shell has one too.", "What a shell has below the lowest energy that is counted, as in the 2s bands of N, O and F, is left out, so its count can be short.", "Energies are from the valence-band top, and states are counted down to −12 eV. A shell may have gaps between its marks, so its centre is a mean and needn't be a level. Weight in a distant band can pull a mark far out, and the centre too.", "The shares of the highest filled and the lowest empty state are means over any states that are degenerate with them. Those within 0.3 eV can differ, since a flatter band nearby can outweigh that state.", "The remaining notes are on the crystal's structure and ground state.", "The gap in r²SCAN+rVV10 is typically 20 to 30% too narrow, by our tests."], "caution": "Some of these results are doubtful; see the notes after them.", "values": {"filled_shells": {"O 2p": {"electrons_per_atom": 5.1, "centre_eV": -3.81, "lower_mark_eV": -7.1, "upper_mark_eV": -0.8}, "H 1s": {"electrons_per_atom": 0.3, "centre_eV": -6.61, "lower_mark_eV": -7.2, "upper_mark_eV": -3.4}, "Cl 3p": {"electrons_per_atom": 5.7, "centre_eV": -0.94, "lower_mark_eV": -2.1, "upper_mark_eV": -0.3}}, "shares_within_0.3_eV_of_the_valence_band_top_percent": {"Cl 3p": 85, "O 2p": 14, "the rest": 1}, "shares_within_0.3_eV_of_the_conduction_band_bottom_percent": {"H 1s": 36, "Cl 3p": 2, "O 2p": 1, "the rest": 61}, "shares_of_the_highest_filled_state_percent": {"Cl 3p": 83, "O 2p": 16, "the rest": 1}, "shares_of_the_lowest_empty_state_percent": {"H 1s": 35, "O 2p": 1, "the rest": 63}}, "structure": {"cell": {"a": 7.2, "b": 8.464, "c": 3.627, "beta": 98.17}, "sites": [["Mg", "2a", 0, 0, 0], ["O", "4g", 0, 0.2385, 0], ["H", "8j", 0.0836, 0.3072, 0.1628], ["Cl", "4i", 0.2451, 0, 0.5536]], "relaxed_in": "r²SCAN+rVV10", "starting_structure": "a measured one from the Crystallography Open Database"}, "ground_state": {"method": "r²SCAN+rVV10", "program": "our DFT code", "energy_above_hull_meV_per_atom": 0, "magnetic_order": "none"}, "notes_on_the_results": {"notes": ["The rest of the states lies in shells that aren't named, such as most elements' outer s, or in no orbital, as between the atoms. At the conduction-band bottom it is so large that the named shells are a poor description. Most metals' empty p shells aren't projected on, so their neighbours' counts and shares take in part of that weight."]}, "run_times": {"this_property": ["Our DFT code, r²SCAN+rVV10 single point with density of states (9 atoms, 175 k-points, 1,600-point k-mesh for the density of states): 10 s on 16 vCPUs (AMD EPYC)."]}}